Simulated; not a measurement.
{"formula": "CaZnO2", "space_group": "Pna2_1", "property": "point defect", "of": {"defect": "Li on Ca's site"}, "method": {"name": "HSE06 supercell at one k-point, with the atoms held where r²SCAN left them after a search in PBEsol, and corrected for its size", "program": "VASP 6.6.1, with our DFT code for the band gap and the permittivities, and pydefect 0.10.1 for the correction", "known_error": "Only two deep acceptors' levels were checked, which were 0.06 and 0.13 eV deeper than measured; it binds localised holes less deeply than our study in r²SCAN, by up to 2 eV in the widest gaps."}, "notes": ["Charges from +1 to −1 were calculated, in a supercell of 64 atoms whose images lie 10.3 Å apart. There, at one mean-value k-point, away from Γ, VASP relaxed ten defect structures with PBEsol, and then, with r²SCAN, the best at each charge that the defect held. A relaxation stops, often at its first step in the second functional, once it is predicted to gain under 4 meV more in the first or 8 meV in the second, and that gain is counted. One that runs out of steps may have up to 50 meV left. The size correction (after Kumagai and Oba) uses a static permittivity of 7.2 to 11.1 by axis.", "This Li has no valence electron left to give once the defect's charge is −1, so at +1 the further holes are on the host's atoms. Only the nearest neighbours are listed, so longer bonds may be left out.", "The remaining notes are on the crystal's structure and ground state.", "The gap in r²SCAN is typically 20 to 30% too narrow, by our tests."], "caution": "Some of these results are doubtful; see the notes after them.", "structure": {"cell": {"a": 6.136, "b": 7.158, "c": 5.151}, "sites": [["Ca", "4a", 0.1047, 0.1218, 0], ["Zn", "4a", 0.0729, 0.6293, 0.019], ["O", "4a", 0.047, 0.6073, 0.4016], ["O", "4a", 0.1031, 0.1405, 0.4508]], "relaxed_in": "r²SCAN", "starting_structure": "a calculated one from the Alexandria database"}, "values": {"host_band_gap_eV": 3.84, "stable_charges": null, "transition_levels": [{"charges": "+1/0", "above_valence_band_eV": null, "below_conduction_band_eV": null}, {"charges": "0/-1", "above_valence_band_eV": null, "below_conduction_band_eV": null}]}, "ground_state": {"method": "r²SCAN", "program": "our DFT code", "energy_above_hull_meV_per_atom": 91, "magnetic_order": "none"}, "notes_on_the_results": {"notes": ["VASP then ran HSE06 on three of the defect's structures and on the perfect cell, with the atoms held. Those are the states that were stable in r²SCAN or might become so, and the hybrid hasn't tested any other charge. The valence-band top is the perfect cell's highest level, moved by r²SCAN's step from its k-point to the true top, and the gap of 3.8 eV is HSE06's by our DFT code.", "As the Fermi level rises through the gap, the defect's charge seems to go from +1 to 0, then −1. (+1/0) isn't settled: at a charge of 0, the study in r²SCAN, with self-interaction taken out, traps its hole, and the hybrid binds it less than that study does, and by under 0.6 eV if at all, on a structure from that study. The charge of +1 may not be stable at all, since the state at a charge of 0 may lie lower. (0/−1) isn't settled: at a charge of 0, the study in r²SCAN, with self-interaction taken out, traps its hole, and the hybrid binds it less than that study does, and by under 0.6 eV if at all, on a structure from that study. Whatever that state's energy, the charges +1 and −1 cross 0.38 eV above the valence-band top and 3.46 eV below the conduction-band bottom, so the acceptor level is at least that deep.", "Counting from the valence-band top, the study from r²SCAN's energies, in the same gap, has (0/−1) at 0.99 eV. That study's energy at a charge of 0 isn't plain r²SCAN's, whose self-interaction tends to spread a carrier. The trapped hole's energy is taken from its orbital, as calculated in the same structure without that carrier.", "At a charge of −1, it has 3 O at 1.96 to 2.08 Å, where Ca had 4 O at 2.20 to 2.33 Å (of which 1 O is now 2.56 Å away), and lies 0.4 Å off the site. At a charge of +1, it has 4 O at 1.95 to 2.32 Å, where Ca had 4 O at 2.20 to 2.33 Å, and lies 0.3 Å off the site, and one O atom has moved 2.0 Å off its site, and two O have formed a bond of 1.53 Å.", "At a charge of +1, HSE06 leaves a force of 0.9 eV/Å, net of any in the perfect cell, on an atom, so that state might gain up to some tenths of an eV by relaxing. With self-interaction taken out, the study in r²SCAN traps a hole 0.99 eV from the valence-band top, at a charge of 0. Methods can differ by half an eV or more on such a carrier, even on one structure.", "These further numbers aren't settled. A state at a charge of 0 isn't counted, since a carrier is bound less than in r²SCAN with its self-interaction taken out. If it is counted, then by HSE06's own states, at +1, 0 and −1, (+1/0) lies 0.26 eV above the valence-band top, and (0/−1) lies 0.50 eV above the valence-band top.", "No starting structure put a second hole into the first one's distortion, so a state with two may lie lower than any here, which would deepen its level or add one.", "HSE06 often makes so wide a gap too narrow, by a few tenths of an eV or, in the widest, by over 2 eV, so levels may lie further from one edge or both than is given, and one just inside the true gap may be missed.", "The remaining notes are on the crystal's structure and ground state.", "Another structure of this formula, one built by analogy with a form of SrZnO₂, in space group Pnma, lies 57 meV per atom below the crystal."]}, "run_times": {"this_property": ["Our DFT code, r²SCAN single point (16 atoms, 48 k-points): 12 s on 4 vCPUs (AMD EPYC).", "Our DFT code, HSE06 single point with band energies (16 atoms, 54 k-points, bands at 1 k-point): 81 s on 16 vCPUs (AMD EPYC).", "Our DFT code, r²SCAN single point with band energies (16 atoms, 96 k-points, bands at 4 k-points): 17 s on 4 vCPUs (AMD EPYC).", "Our DFT code, r²SCAN DFPT Γ-point phonons, permittivity and Born charges with their ground state (16 atoms, 72 k-points, further k-points of its own for the field's response): 51 s on 16 vCPUs (AMD EPYC).", "pydefect, finite-size charge corrections, 20 runs: 2 to 4 s each on 4 vCPUs, summing to 44 s.", "Its runs, timed or not, include those on the perfect crystal, and the semilocal search for the defect's structures."]}}